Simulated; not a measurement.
{"formula": "C8H10FeN4O6S2", "space_group": "P-1", "property": "magnetic ground state among collinear orders", "method": {"name": "r²SCAN+rVV10", "program": "dft", "known_error": "On insulators without a U in our tests, it told rightly whether a magnet has a net moment or is an antiferromagnet in 124 of 135, missed measured ordered moments by 0.4 μB on average, and gave an order to 9 of 22 that really have none. Its competing phases and elements may have used any of our builds. Put on one zero, their energies agreed within 0.13 meV per atom in nine of ten, but about one magnetic run in fifty ended in another state."}, "notes": ["The moments are spins alone, and a site's is that within a sphere whose radius is about 0.4 of its atom's shortest bond.", "Without a U, the gap in r²SCAN+rVV10 of a compound with moments on an open d shell can be several times too narrow."], "caution": "Some of these results are doubtful; see the notes after them.", "structure": {"cell": {"a": 6.852, "b": 6.97, "c": 7.223, "alpha": 90.99, "beta": 103.71, "gamma": 114.4}, "sites": [["Fe", "1a", 0, 0, 0], ["C", "2i", 0.1065, 0.7983, 0.651], ["C", "2i", 0.1811, 0.6512, 0.7272], ["C", "2i", 0.2654, 0.8007, 0.3845], ["C", "2i", 0.3113, 0.5915, 0.6394], ["O", "2i", 0.0015, 0.1223, 0.2788], ["O", "2i", 0.2414, 0.291, 0.9895], ["O", "2i", 0.4011, 0.4692, 0.7033], ["N", "2i", 0.1507, 0.864, 0.4793], ["N", "2i", 0.3488, 0.6699, 0.4702], ["H", "2i", 0.0914, 0.9684, 0.4143], ["H", "2i", 0.1491, 0.5932, 0.8594], ["H", "2i", 0.2988, 0.3416, 0.8771], ["H", "2i", 0.3606, 0.3705, 0.105], ["H", "2i", 0.442, 0.6208, 0.4046], ["S", "2i", 0.3055, 0.8812, 0.1722]], "relaxed_in": "r²SCAN+rVV10", "starting_structure": "a measured one from the Crystallography Open Database"}, "values": {"magnetic_order": "ferromagnetic", "kind_of_order_is_decided_in_this_method": false, "net_moment_μB_per_formula_unit": 4.0, "magnetisation_T": 0.15, "site_moments_μB": {"Fe": 3.39}, "list_of_orders": [{"order": "spins opposed in none of the Fe–Fe pairs at 6.85 Å, all at 6.97 Å and none at 7.22 Å", "energy_meV_per_magnetic_atom": -0.2}, {"order": "spins opposed in all of the Fe–Fe pairs at 6.85 Å, all at 6.97 Å and none at 7.22 Å", "energy_meV_per_magnetic_atom": -0.2}, {"order": "spins opposed in all of the Fe–Fe pairs at 6.85 Å, none at 6.97 Å and none at 7.22 Å", "energy_meV_per_magnetic_atom": 0.0}, {"order": "parallel spins", "energy_meV_per_magnetic_atom": 0}]}, "ground_state": {"method": "r²SCAN+rVV10", "program": "dft", "energy_above_hull_meV_per_atom": 129}, "notes_on_the_results": {"notes": ["By their coarse meshes of k-points, the list's energies can be several meV off.", "The lowest orders that were compared lie within 1 meV per magnetic atom of each other, so in this method the crystal would order only below about 10 K, if at all, unless other pairs of spins couple more strongly.", "The magnetic order is undecided, since the lowest states are too close to rank with confidence. One of them has opposed spins and no net moment, and the values are for another.", "No state is clearly lower than this one, of those found from nine collinear starts. The list's distances and energies, per Fe, are from rougher runs with fewer k-points, on the structure relaxed from parallel spins. With the full k-points, and relaxed only where that promised a gain, the best other state lies 0.1 meV per Fe lower. That is so slight that parallel spins are shown by convention. In the rougher runs, an opposed order at 0.0 meV per Fe has a gap in r²SCAN+rVV10 that is 0.07 eV wider than parallel spins'. The list leaves out further states, from 0.0 up.", "Other spin states of Fe were relaxed from the one that is given, of a net 4 μB per Fe, with any net moment held. They kept its symmetry, so another distortion could lower them. The state of 2 μB lies 928 meV per Fe higher. Removing the spin costs 1.7 eV with no atom moved, so that wasn't relaxed."]}}